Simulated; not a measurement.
{"formula": "V2Cr4C3P3", "space_group": "C2/c", "property": "relaxed structure and formation energy", "method": {"name": "r²SCAN", "program": "dft", "known_error": "On magnetic metals in our tests, it missed measured formation enthalpies by 0.08 eV per atom and volumes by 2% on average. Its competing phases and elements may have used any of our builds. Put on one zero, their energies agreed within 0.13 meV per atom in nine of ten, but about one magnetic run in fifty ended in another state."}, "notes": ["A learned potential took the relaxation's first steps, and DFT finished it. No distortion of lower symmetry was looked for, except any that an order of spins or orbitals brings, so the crystal may be unstable against one.", "The hull is built from a list of measured and predicted phases of these elements, in the same method. Most of those were relaxed by a learned potential and then loosely by DFT, which in a few left the potential's cell as it was.", "In our tests the cohesive energies of 22 transition metals missed by 0.4 eV per atom on average, and a compound carries its elements' errors in proportion.", "The states at the Fermi level are averaged over about 0.1 eV.", "A label such as Cr1 counts that element's sites, in the structure's order.", "Our list of phases has no other structure of this formula, so none was compared.", "r²SCAN puts the magnetic metals Cr, Fe and Co too low in energy beside many of their compounds, so one that has been made can seem unstable, most of all where that element is among its competing phases. In our tests, the formation energies of CoSb, Co₂P, Zr₂Co, HfCo₂, FeGe, FeSi and Cr₃Si lay about 0.1 to 0.2 eV per atom above measured ones, but those of Pt's alloys with Cr or Fe (CrPt₃, FePt, FePt₃ and Fe₃Pt) lay about as far below.", "r²SCAN can give a metal moments that are too large, or that the real one lacks, and can choose the wrong order."], "caution": "Some of these results are doubtful; see the notes after them.", "structure": {"cell": {"a": 9.142, "b": 5.285, "c": 11.273, "beta": 105.73}, "sites": [["V", "8f", 0.0508, 0.085, 0.8994], ["Cr", "8f", 0.1162, 0.4177, 0.0955], ["Cr", "8f", 0.2184, 0.4134, 0.4036], ["C", "4c", 0.25, 0.25, 0], ["C", "8f", 0.0821, 0.2468, 0.4997], ["P", "4e", 0, 0.5715, 0.25], ["P", "8f", 0.1717, 0.0873, 0.2501]], "relaxed_in": "r²SCAN", "before_relaxation": {"source": "a calculated one from the Open Quantum Materials Database", "space_group": "C2/c", "cell": {"a": 9.02, "b": 5.197, "c": 11.354, "beta": 105.31}, "sites": [["V", "8f", 0.0493, 0.0834, 0.8982], ["Cr", "8f", 0.1143, 0.4163, 0.0928], ["Cr", "8f", 0.2193, 0.4171, 0.4071], ["C", "4c", 0.25, 0.25, 0], ["C", "8f", 0.0834, 0.2503, 0.5], ["P", "4e", 0, 0.5683, 0.25], ["P", "8f", 0.1741, 0.0906, 0.2499]]}}, "values": {"formation_energy_eV_per_atom": -0.389, "energy_above_hull_meV_per_atom": 105, "cohesive_energy_eV_per_atom": 5.08, "band_gap_eV": 0.0, "states_at_fermi_level_per_eV_per_atom": 0.5, "unenhanced_sommerfeld_coefficient_mJ_per_K2_per_mol_of_atoms": 1.17, "density_g_per_cm3": 5.56, "volume_Å3_per_atom": 10.92, "magnetic_order": "antiferromagnetic", "kind_of_order_is_decided_in_this_method": true, "net_moment_μB_per_formula_unit": 0.0, "dimensions_of_bonding": 3, "is_polar": false, "nearest_neighbours_Å": {"Cr–C": 2.04, "V–C": 2.06, "Cr–P": 2.4}, "neighbours": {"V": "3 C at 2.06 Å, 3 P (2 at 2.43 and 1 at 2.44 Å), 8 Cr at 2.76 to 3.07 Å and 2 V at 2.82 and 3.24 Å [VC₃P₃ octahedron, angles 80 to 95°]", "Cr1 and Cr2": "3 C at 2.04 to 2.06 Å, 3 P at 2.40 to 2.42 Å, 5 Cr at 2.71 to 3.06 Å and 4 V at 2.76 to 3.07 Å [CrC₃P₃ octahedron, angles 77 to 97°]", "C1 and C2": "4 Cr at 2.04 to 2.06 Å and 2 V at 2.06 Å", "P1 and P2": "4 Cr at 2.40 to 2.42 Å and 2 V at 2.43 to 2.44 Å"}, "lowest_mixture_of_other_formulas": [{"formula": "Cr4P3", "space_group": "C2/m", "share_of_atoms": 0.583, "formation_energy_eV_per_atom": -0.501, "structure_is_by_analogy": true}, {"formula": "V6C5", "space_group": "P3_112", "share_of_atoms": 0.306, "formation_energy_eV_per_atom": -0.662, "structure_is_from": "the Materials Project"}, {"formula": "C", "share_of_atoms": 0.111}], "energy_above_that_mixture_meV_per_atom": 105}, "notes_on_the_results": {"notes": ["Through its 3 C and 3 P, V shares a face with 1 V, edges with 1 V and 8 Cr, and corners with 1 V (V–C–V 180°) and 8 Cr. Through its 3 C and 3 P, each Cr shares a face with 1 Cr, edges with 4 V and 5 Cr, and corners with 4 V and 5 Cr (Cr–C/P–Cr 139 to 180°).", "The formation energy is relative to bcc V, antiferromagnetic bcc Cr, graphite and black P (measured enthalpies usually start from red P or else from white P, which lies higher).", "In its magnetic order, a distortion shifts atoms by up to 0.02 Å, which is averaged out in the structure that is given."]}, "run_times": {"relaxation_and_ground_state": ["The learned potential PET-OMat, first guess at the structure, which DFT may not use (24 atoms): 9 s on 4 vCPUs (Intel Xeon).", "r²SCAN single point (24 atoms, 42 k-points, spin-polarised): 60 s on 4 vCPUs (Intel Xeon).", "r²SCAN single point, 66 runs: from 11 s (24 atoms, 120 k-points, light settings) to 4.0 min (48 atoms, 192 k-points, spin-polarised) on 16 vCPUs, summing to 49 min.", "r²SCAN relaxation, 6 runs (spin-polarised): from 38 s to 3.3 min (both of those: 48 atoms, 72 k-points, 6 steps) on 16 vCPUs, summing to 12 min.", "r²SCAN single point, 2 runs (24 atoms, 120 k-points, spin-polarised, light settings): 56 to 70 s each on 16 vCPUs (Intel Xeon).", "r²SCAN single point with band energies (48 atoms, 192 k-points, bands at 234 k-points, spin-polarised): 7.9 min on 16 vCPUs (Intel Xeon).", "Together these used 19 vCPU-hours."]}}